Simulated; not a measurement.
{"formula": "Ag2ZnSiSe4", "space_group": "I-4", "property": "surface energy and band edges", "of": {"face": "(1 0 3)", "terminations": ["Se, with Si at 0.47 Å beneath it as cut", "Ag, with Se at 0.47 Å beneath it as cut"]}, "method": {"name": "r²SCAN on a slab", "program": "dft"}, "notes": ["The cut breaks 4.8 Ag–Se (2.64 to 2.69 Å), 3.2 Zn–Se (2.45 Å) and 1.6 Si–Se (2.29 Å) bonds per nm², for the two new faces together.", "The slab's two sides differ, so its energy and stress are their means, and any pair of numbers is in the order of the terminations.", "The slab is bare and stoichiometric. A learned potential (PET-OMat) chose its cut.", "The remaining notes are on the crystal's structure and ground state.", "r²SCAN puts Cu's and Ag's filled d levels too high, so such a compound's gap is typically 0.6 to 1.1 eV too narrow, and can close."], "caution": "Some of these results are doubtful; see the notes after them.", "structure": {"cell": {"a": 5.981, "c": 10.79}, "sites": [["Ag", "2a", 0, 0, 0], ["Ag", "2c", 0, 0.5, 0.25], ["Zn", "2b", 0, 0, 0.5], ["Si", "2d", 0, 0.5, 0.75], ["Se", "8g", 0.2096, 0.2645, 0.6295]], "relaxed_in": "r²SCAN", "starting_structure": "a calculated one, made by putting other elements into a structure from the Materials Project or the Crystallography Open Database and relaxing it with the learned potential PET-OMat", "slab": {"atoms": 48, "thickness_A": 18.5, "surface_cell": {"a": 5.98, "b": 10.89, "gamma": 105.9}}}, "values": {"mean_surface_energy_J_per_m2": null, "ionisation_energy_eV": null, "electron_affinity_eV": null}, "ground_state": {"method": "r²SCAN", "program": "dft", "energy_above_hull_meV_per_atom": 6, "magnetic_order": "none"}, "notes_on_the_results": {"notes": ["As cut, the slab has an electric field inside, from a polar cut or from charge that passes between its sides, and it wasn't relaxed. Another termination of this face needn't have one. Such a field tilts a slab's levels, and makes its energy depend on its thickness. So its figures are unreliable, and none is given as a value."], "on_the_method": {"known_error": "None applies, since it gives no value."}}, "run_times": {"this_property": ["The learned potential PET-OMat, first guess at the structure, which DFT may not use (8 atoms): 14 s on 4 vCPUs (AMD EPYC).", "The learned potential PET-OMat, screening and relaxations of candidate slabs, 5 runs (at most 128 atoms): from 61 s (1 face) to 5.6 min (14 faces) on 16 vCPUs, summing to 10 min.", "r²SCAN single point, 27 runs: from 24 s (48 atoms, 4 k-points, cell with vacuum) to 8.4 min (96 atoms, 28 k-points, cell with vacuum) on 16 vCPUs (AMD EPYC), summing to 48 min.", "r²SCAN single point, 9 runs: from 11 s (8 atoms, 54 k-points) to 34 s (16 atoms, 48 k-points) on 4 vCPUs (AMD EPYC), summing to 3.0 min.", "r²SCAN relaxation in a fixed cell, 4 runs (cell with vacuum): from 41 s (32 atoms, 6 k-points, 7 steps) to 97 s (80 atoms, 4 k-points, 6 steps) on 16 vCPUs (AMD EPYC), summing to 4.9 min.", "r²SCAN single point with band energies, 2 runs (cell with vacuum): 1.9 min (48 atoms, 9 k-points, bands at 20 k-points) and 3.2 min (80 atoms, 6 k-points, bands at 14 k-points) on 16 vCPUs (AMD EPYC).", "r²SCAN single point with band energies, 2 runs (8 atoms, bands at 1 k-point): 7 s (32 k-points) and 10 s (75 k-points) on 4 vCPUs (AMD EPYC).", "HSE06 single point with band energies (8 atoms, 75 k-points, bands at 2 k-points): 37 s on 16 vCPUs (AMD EPYC).", "HSE06 single point (48 atoms, 4 k-points, cell with vacuum): 64 min on 16 vCPUs (AMD EPYC).", "Together these used 36 vCPU-hours.", "These runs were for 9 cuts of its faces together."]}}